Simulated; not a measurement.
{"formula": "HfMnGe", "space_group": "P-62m", "property": "surface energy and work function", "of": {"face": "(0 0 0 1)", "terminations": ["Hf3Ge, with Mn3Ge2 at 1.89 Å beneath it as cut", "Mn3Ge2, with Hf3Ge at 1.89 Å beneath it as cut"]}, "method": {"name": "r²SCAN on a slab", "program": "dft", "known_error": "In our r²SCAN tests on four faces of Fe and Ni, work functions were 0.25 to 1.0 eV too low, and Fe's mean surface energy matched measurement; other magnets' are untested."}, "notes": ["The slab was started in the crystal's magnetic order, and no other was tried at the face.", "The surface stress is rough: in our test on one face of a metal, it went from 0.8 to 1.9 N/m with the mesh and the thickness.", "The moments are sizes, for each element's outermost atoms, however deep those lie. Each is within a sphere whose radius is about 0.4 of its atom's shortest bond, so a change in that bond at the face changes the value by that alone.", "The cut breaks 22.8 Hf–Mn (2.97 to 3.07 Å), 15.2 Hf–Ge (2.78 Å) and 7.6 Mn–Ge (2.52 Å) bonds per nm², for the two new faces together.", "The slab's two sides differ, so its energy and stress are their means, and any pair of numbers is in the order of the terminations.", "The slab is bare and stoichiometric. A learned potential (PET-OMat) chose its cut and starting positions, from which r²SCAN relaxed it, with its middle held. A reconstruction may have been missed, and no other thickness was tried.", "The values leave out spin–orbit coupling.", "The remaining notes are on the crystal's structure and ground state.", "r²SCAN can give a metal moments that are too large, or that the real one lacks, and can choose the wrong order.", "r²SCAN's large moments on Mn made several metals' volumes over 5% too large in our tests."], "values": {"mean_surface_energy_J_per_m2": 2.12, "work_function_eV": [4.0, 4.32], "mean_tensile_surface_stress_averaged_over_directions_N_per_m": 1.7, "outer_atoms_move_out_from_slab_middle_A": [{"Hf": -0.14, "Ge": 0.2}, {"Mn": -0.04, "Ge": 0.04}], "moment_within_spheres_of_topmost_atoms_μB": [{"Hf": 0.17, "Mn": 3.26}, {"Hf": 0.27, "Mn": 3.8}], "their_moment_within_spheres_in_the_crystal_μB": [{"Hf": 0.31, "Mn": 3.35}, {"Hf": 0.31, "Mn": 3.35}]}, "structure": {"cell": {"a": 6.756, "c": 3.771}, "sites": [["Hf", "3f", 0.4122, 0, 0], ["Mn", "3g", 0.7521, 0, 0.5], ["Ge", "1a", 0, 0, 0], ["Ge", "2d", "1/3", "2/3", 0.5]], "relaxed_in": "r²SCAN", "starting_structure": "a calculated one from the Materials Project", "slab": {"atoms": 27, "thickness_A": 11.3, "surface_cell": {"a": 6.76, "b": 6.76, "gamma": 120.0}}}, "ground_state": {"method": "r²SCAN", "program": "dft", "energy_above_hull_meV_per_atom": 0, "magnetic_order": "ferromagnetic"}, "run_times": {"this_property": ["The learned potential PET-OMat, first guess at the structure, which DFT may not use (9 atoms): 10 s on 4 vCPUs (Intel Xeon).", "The learned potential PET-OMat, screening and relaxations of candidate slabs, 3 runs (at most 96 atoms): from 25 s (1 face) to 2.3 min (11 faces) on 16 vCPUs (AMD EPYC), summing to 3.6 min.", "r²SCAN relaxation in a fixed cell (45 atoms, 25 k-points, spin-polarised, cell with vacuum, 7 steps): 13 s on one H100 GPU.", "r²SCAN relaxation in a fixed cell (27 atoms, 36 k-points, spin-polarised, cell with vacuum, 5 steps): 2.4 min on 4 vCPUs (AMD EPYC 9R45).", "r²SCAN single point (45 atoms, 49 k-points, spin-polarised, cell with vacuum): 3.3 min on 16 vCPUs (AMD EPYC).", "r²SCAN single point, 3 runs (spin-polarised): from 37 s (9 atoms, 1,152 k-points) to 4.1 min (9 atoms, 1,274 k-points) on 4 vCPUs, summing to 7.5 min.", "r²SCAN relaxation in a fixed cell (18 atoms, 60 k-points, spin-polarised, cell with vacuum, 5 steps): 84 s on 16 vCPUs (AMD EPYC).", "r²SCAN single point, 2 runs (spin-polarised): 68 s (9 atoms, 1,440 k-points) and 71 s (18 atoms, 120 k-points, cell with vacuum) on 16 vCPUs (AMD EPYC).", "Together these used 3.5 vCPU-hours and 13 s of an H100.", "These runs were for 3 cuts of its faces together."]}}